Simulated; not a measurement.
{"formula": "Ti3P", "space_group": "P4_2/n", "property": "magnetic ground state among collinear orders", "method": {"name": "r²SCAN", "program": "dft", "known_error": "On metals with no moment on V to Ni or in an f shell in our tests, it told rightly whether a magnet has a net moment or is an antiferromagnet in 4 of 7, gave moments to 7 of 18 that have no magnetic order, and made weak magnets' moments several times too large. Its competing phases and elements may have used one too. Put on one zero, their energies agreed within 0.13 meV per atom in nine of ten, but about one magnetic run in fifty ended in another state."}, "notes": ["The moments are spins alone, and a site's is that within a sphere whose radius is about 0.4 of its atom's shortest bond.", "A label such as Ti1 counts that element's sites, in the structure's order."], "caution": "Some of these results are doubtful; see the notes after them.", "values": {"magnetic_order": "antiferromagnetic", "kind_of_order_is_decided_in_this_method": true, "net_moment_μB_per_formula_unit": 0.0, "site_moments_μB": {"Ti1": [0.04, -0.04], "Ti2": [0.07, -0.07], "Ti3": [0.34, -0.34]}, "list_of_orders": [{"order": "the ground state's order (spins opposed in all of the other Ti3–Ti3 pairs at 3.13 Å and none of the Ti3–Ti3 pairs at 4.86 Å)", "energy_meV_per_magnetic_atom": -4.3}, {"order": "spins opposed in all of the other Ti3–Ti3 pairs at 3.13 Å and all of the Ti3–Ti3 pairs at 4.86 Å", "energy_meV_per_magnetic_atom": -1.6}, {"order": "no moments", "energy_meV_per_magnetic_atom": 0}]}, "structure": {"origin_choice": 2, "cell": {"a": 9.935, "c": 4.981}, "sites": [["Ti", "8g", 0.0338, 0.5695, 0.2393], ["Ti", "8g", 0.1103, 0.2211, 0.0317], ["Ti", "8g", 0.1425, 0.6665, 0.7141], ["P", "8g", 0.0437, 0.2082, 0.5367]], "relaxed_in": "r²SCAN", "starting_structure": "a calculated one from the Materials Project"}, "ground_state": {"method": "r²SCAN", "program": "dft", "energy_above_hull_meV_per_atom": 0}, "notes_on_the_results": {"notes": ["By their coarse meshes of k-points, the list's energies can be several meV off.", "Spins are parallel out to 2.71 Å, and opposed in all of the Ti3–Ti3 pairs at 3.14 Å. Only some starts reach its moments, and DFT often gives such a metal moments that the real one lacks, so this one's may not be real.", "This is the lowest state found from 15 collinear starts. The list's distances and energies, per magnetic atom, are from rougher runs with fewer k-points, on the structure relaxed from parallel spins. With the two compared states relaxed and with the full k-points, this state lies 4.9 meV per magnetic atom below the state without moments. The atoms that count as magnetic here are 1/3 of the Ti."]}}